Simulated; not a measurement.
{"formula": "Rb2KYF6", "space_group": "P2_1/c", "property": "spin–orbit splittings at the band edges", "method": {"name": "r²SCAN with spin–orbit coupling", "program": "dft", "known_error": "In our tests on 11 semiconductors with no atom heavier than tellurium, r²SCAN's split-off energies were typically 5% under the measured ones (in Carrier and Wei, arXiv:cond-mat/0403409), while its gaps are usually too narrow, and its spin splittings have had only one test against measurement (Sakano et al., arXiv:1205.3005)."}, "notes": ["The bands, and so the gap, were made self-consistent with spin–orbit coupling, with no atom moved.", "The crystal has an inversion, which with time reversal keeps every level twofold, so no band's spins are split.", "Coordinates of k are in the reciprocal axes of the conventional cell.", "The remaining notes are on the crystal's structure and ground state.", "The gap of a halide in r²SCAN is typically 25 to 35% too narrow, by our tests."], "values": {"r²SCAN_gap_without_the_coupling_eV": 7.34, "r²SCAN_gap_with_the_coupling_eV": 7.34, "valence_top_at": "zone-boundary point k = (0, 0.5, 0.5)", "conduction_bottom_at": "Γ", "valence_spin_splitting_meV": 0, "valence_spin_splitting_coefficient_α_eV_Å": 0, "conduction_spin_splitting_meV": 0, "conduction_spin_splitting_coefficient_α_eV_Å": 0}, "structure": {"cell": {"a": 6.472, "b": 6.643, "c": 11.202, "beta": 124.93}, "sites": [["Rb", "4e", 0.2349, 0.0454, 0.7482], ["K", "2a", 0, 0, 0], ["Y", "2d", 0.5, 0, 0.5], ["F", "4e", 0.1891, 0.1864, 0.4582], ["F", "4e", 0.2633, 0.7349, 0.4456], ["F", "4e", 0.3643, 0.0376, 0.2735]], "relaxed_in": "r²SCAN", "starting_structure": "a calculated one from the Materials Project"}, "ground_state": {"method": "r²SCAN", "program": "dft", "energy_above_hull_meV_per_atom": 5, "magnetic_order": "none"}, "notes_on_the_results": {"notes": ["Without the coupling, neither edge is a threefold level that lies clear of the other bands, so no split-off energy is given."]}, "run_times": {"this_property": ["r²SCAN+SOC single point with band energies (20 atoms, 24 k-points, with a search for the band edges over many further k-points): 20 s on 16 vCPUs (AMD EPYC)."]}}